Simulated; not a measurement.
{"formula": "CeCoIn5", "space_group": "P4/mmm", "property": "electric field gradients and quadrupole couplings", "method": {"name": "r²SCAN", "program": "dft", "known_error": "In our tests on 74 crystals, none a known magnet or with a U, 83 quadrupole couplings lay typically 10% from the measured ones, but small ones can be far off, and in four salts with nearly degenerate d orbitals Fe's Mössbauer splittings were mostly 1.6 to 3 times too large."}, "notes": ["The gradients are for atoms at rest. Vzz is the tensor's principal value of largest size. A coupling is the size of eQVzz/h, for the isotope's tabulated quadrupole moment Q (Stone, IAEA, INDC(NDS)-0833, 2021). A site's number counts its element's sites in the structure's order.", "Spin–orbit coupling is left out, which can move the gradients at and beside Ce and In. In our tests it moved some heavy elements' by next to nothing, and Bi's in Bi₂Se₃ by over half.", "The gradients are those of the magnetic state, whose order, uneven filling of the orbitals or slight distortion can give a site a gradient or an asymmetry that the structure's symmetry forbids. Where it makes a site's atoms differ, the largest is given. An NQR line leaves out the hyperfine field of that order, which would split it.", "The remaining notes are on the crystal's structure and ground state.", "r²SCAN leaves the 4f electron of trivalent Ce at the Fermi level, which can make an insulator a metal. A partly filled 4f shell has several states in r²SCAN, and a calculation can end in one that is up to 0.1 eV per atom above the lowest.", "r²SCAN can give a metal moments that are too large, or that the real one lacks, and can choose the wrong order."], "caution": "Some of these results are doubtful; see the notes after them.", "structure": {"cell": {"a": 4.635, "c": 7.492}, "sites": [["Ce", "1a", 0, 0, 0], ["Co", "1b", 0, 0, 0.5], ["In", "1c", 0.5, 0.5, 0], ["In", "4i", 0, 0.5, 0.3089]], "relaxed_in": "r²SCAN", "starting_structure": "a measured one from the Crystallography Open Database"}, "values": {"sites": {"Ce": {"Vzz_1e21_V_per_m2": null}, "Co": {"Vzz_1e21_V_per_m2": 0.61, "asymmetry": 0.0, "isotope": "59Co", "quadrupole_coupling_size_MHz": 6.14, "highest_NQR_line_MHz": 1.32}, "In1": {"Vzz_1e21_V_per_m2": 9.76, "asymmetry": 0.0, "Vzz_axis": "along c", "isotope": "115In", "quadrupole_coupling_size_MHz": 182, "highest_NQR_line_MHz": 30.4}, "In2": {"Vzz_1e21_V_per_m2": 20.0, "asymmetry": 0.4, "Vzz_axis": "at right angles to c", "isotope": "115In", "quadrupole_coupling_size_MHz": 373, "highest_NQR_line_MHz": 61.3}}}, "measured": ["The measured highest quadrupole resonance of its In atoms is 61.21 MHz, for ¹¹⁵In, at the site with the higher frequency, by nuclear quadrupole resonance, on a single crystal (Yamanaka et al., arXiv:1708.08229, 2017)."], "ground_state": {"method": "r²SCAN", "program": "dft", "energy_above_hull_meV_per_atom": 0, "magnetic_order": "antiferromagnetic"}, "notes_on_the_results": {"notes": ["In 10²¹ V/m², Vzz comes out as −0.26 (asymmetry 0.00) at Ce. That isn't given as a value, since the f shell may be partly filled, and this calculation can't be relied on for which of its orbitals are filled.", "By Löwdin's projections, In1's p orbital along the axis of Vzz holds 0.60 electrons, and the two across it 0.70 each on average; In2's p orbital along the axis of Vzz holds 0.51 electrons, and the two across it 0.75 each on average. These counts move charge from anions to cations, so they compare only between sites with like neighbours, and to about 0.03 electron. In our tests such counts followed large changes of a gradient, but not always those of about 10%.", "At Co, a coarser mesh of k-points may change the gradient by up to a quarter, or by 0.04 × 10²¹ V/m² where it is small."]}, "run_times": {"this_property": ["r²SCAN single point with electric field gradients, 2 runs (14 atoms, spin-polarised): 40 s (288 k-points) and 43 s (588 k-points) on 16 vCPUs (AMD EPYC).", "r²SCAN single point (14 atoms, 288 k-points, spin-polarised): 40 s on 16 vCPUs (AMD EPYC).", "Together these used 33 vCPU-minutes."]}}